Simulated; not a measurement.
{"formula": "K2AsP2", "space_group": "Fmmm", "property": "effective masses", "method": {"name": "r²SCAN+rVV10 without spin–orbit coupling or phonons, as the bare bands' conductivity masses, averaged over each edge's carriers at 300 K", "program": "The DFT code and BoltzTraP2 26.3.1", "known_error": "In our tests against HSE06 with spin–orbit coupling, r²SCAN's mean masses were 8% off for the electrons of 12 semiconductors and 13% off for the holes of nine, which were mostly too light."}, "notes": ["A carrier's mass is the harmonic mean over directions.", "The distance to the next band is the least at one k-point, among the states within 0.1 eV of the edge.", "Coordinates of k are in the reciprocal axes of the conventional cell."], "caution": "The crystal's structure or ground state is in some doubt; see the notes after the results.", "structure": {"cell": {"a": 8.694, "b": 9.416, "c": 14.147}, "sites": [["K", "8f", 0.25, 0.25, 0.25], ["K", "8h", 0, 0.2299, 0], ["As", "8i", 0, 0, 0.3406], ["P", "16n", 0.2247, 0, 0.4241]], "relaxed_in": "r²SCAN+rVV10", "starting_structure": "a calculated one from the Open Quantum Materials Database"}, "values": {"electron_mass_mₑ": 0.98, "electron_masses_by_direction_mₑ": {"along a": 0.54, "along c": 1.1, "along b": 2.9}, "electron_density_of_states_mass_mₑ": 2.5, "effective_density_of_conduction_states_at_300_K_per_cm3": 1e+20, "conduction_bottom_at": "zone-boundary point k = (0, 1, 0)", "distance_to_the_next_conduction_band_eV": 0.09, "hole_mass_mₑ": 0.71, "hole_masses_by_direction_mₑ": {"along b": 0.46, "along a": 0.62, "along c": 2.2}, "hole_density_of_states_mass_mₑ": 0.79, "effective_density_of_valence_states_at_300_K_per_cm3": 1.8e+19, "valence_top_at": "zone-boundary point k = (0, 1, 0)", "distance_to_the_next_valence_band_eV": 0.91}, "ground_state": {"method": "r²SCAN+rVV10", "program": "dft", "energy_above_hull_meV_per_atom": 15, "magnetic_order": "none"}, "notes_on_the_results": {"notes": ["The remaining notes are on the crystal's structure and ground state.", "At its size, the gap in r²SCAN+rVV10 is typically 20 to 40% too narrow, by our tests, and can be under half the real one."]}, "run_times": {"this_property": ["r²SCAN+rVV10 single point with band energies, 6 runs (10 atoms, 75 k-points): from 5 s (bands at 42 k-points) to 17 s (bands at 320 k-points) on 16 vCPUs (Intel Xeon), summing to 76 s.", "r²SCAN+rVV10 single point with band energies (10 atoms, 75 k-points, bands at 1 k-point): 9 s on 4 vCPUs (Intel Xeon).", "BoltzTraP2, band interpolation and Boltzmann transport (10 atoms, 4 bands, 763 irreducible k-points): 18 s on 4 vCPUs (AMD EPYC).", "Together these used 22 vCPU-minutes."]}}